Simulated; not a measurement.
{"formula": "Ba2CaTe3", "space_group": "P-3m1", "property": "point defect", "of": {"defect": "interstitial H"}, "method": {"name": "HSE06 supercell at one k-point, with the atoms held where r²SCAN+rVV10 left them after a search in PBEsol, and corrected for its size", "program": "VASP 6.6.1, with our DFT code for the band gap and the permittivities, and pydefect 0.10.1 for the correction", "known_error": "Hydrogen's levels were 0.09 eV from measured ones on average in eight semiconductors."}, "notes": ["Charges from +1 to −1 were calculated, in a supercell of 48 atoms whose images lie 9.6 Å apart. There, at one mean-value k-point, away from Γ, VASP relaxed twelve defect structures with PBEsol, and then, with r²SCAN+rVV10, the best at each charge that the defect held. A relaxation stops, often at its first step in the second functional, once it is predicted to gain under 4 meV more in the first or 8 meV in the second, and that gain is counted. One that runs out of steps may have up to 50 meV left. The size correction (after Kumagai and Oba) uses a static permittivity of 11.4 to 11.5 by axis.", "Only its likeliest places were calculated, so a lower one may have been missed. Only the nearest neighbours are listed, so longer bonds may be left out.", "The remaining notes are on the crystal's structure and ground state.", "The gap in r²SCAN+rVV10 is typically 20 to 30% too narrow, by our tests.", "With spin–orbit coupling a gap in r²SCAN+rVV10 is usually too narrow, so it needn't be nearer the real one than the gap without."], "structure": {"cell": {"a": 4.797, "c": 11.804}, "sites": [["Ba", "2d", "1/3", "2/3", 0.3227], ["Ca", "1a", 0, 0, 0], ["Te", "1b", 0, 0, 0.5], ["Te", "2d", "1/3", "2/3", 0.8551]], "relaxed_in": "r²SCAN+rVV10", "starting_structure": "a calculated one from the Open Quantum Materials Database"}, "values": {"host_band_gap_eV": 2.18, "stable_charges": [1, -1], "transition_levels": [{"charges": "+1/-1", "above_valence_band_eV": 1.11, "below_conduction_band_eV": 1.07}]}, "ground_state": {"method": "r²SCAN+rVV10", "program": "our DFT code", "energy_above_hull_meV_per_atom": 24, "magnetic_order": "none"}, "notes_on_the_results": {"notes": ["VASP then ran HSE06 on four of the defect's structures and on the perfect cell, with the atoms held. Those are the states that were stable in r²SCAN or might become so, and the hybrid hasn't tested any other charge. The valence-band top is the perfect cell's highest level, moved by r²SCAN's step from its k-point to the true top, and the gap of 2.2 eV is HSE06's by our DFT code. These values leave out spin–orbit coupling, which narrows the ground state's gap by 0.24 eV.", "As the Fermi level rises through the gap, the defect's charge goes from +1 to −1. (+1/−1) lies 1.11 eV above the valence-band top and 1.07 eV below the conduction-band bottom. It takes more than one electron at once (negative U), and there the charge 0 lies 0.45 eV higher.", "Counting from the valence-band top, the study from r²SCAN+rVV10's energies, in the same gap, has (+1/−1) at 1.06 eV.", "At a charge of +1, it has 1 Te at 1.86 Å. At a charge of −1, it has 1 Ca at 2.40 Å and 3 Ba at 2.71 to 2.77 Å."]}, "run_times": {"this_property": ["Our DFT code, r²SCAN single point, 2 runs (6 atoms): 6 s (50 k-points) and 13 s (243 k-points) on 4 vCPUs (AMD EPYC).", "Our DFT code, r²SCAN single point with band energies, 2 runs (6 atoms, 50 k-points): 10 s (bands at 20 k-points) and 15 s (bands at 52 k-points) on 4 vCPUs (AMD EPYC).", "Our DFT code, HSE06 single point with band energies (6 atoms, 50 k-points, bands at 1 k-point): 29 s on 16 vCPUs (AMD EPYC).", "Our DFT code, r²SCAN single point with band energies (6 atoms, 72 k-points, bands at 4 k-points): 6 s on 4 vCPUs (AMD EPYC).", "Our DFT code, r²SCAN DFPT Γ-point phonons, permittivity and Born charges with their ground state (6 atoms, 72 k-points, further k-points of its own for the field's response): 21 s on 16 vCPUs (AMD EPYC).", "pydefect, finite-size charge corrections, 21 runs: 2 to 4 s each on 4 vCPUs, summing to 60 s.", "Its runs, timed or not, include those on the perfect crystal, and the semilocal search for the defect's structures."]}}